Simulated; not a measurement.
{"conductor": "Mo (bcc)", "boundary": "Σ5 (310)[001] symmetric tilt boundary", "disorientation_deg": 36.9, "guest": "P", "series": ["The resistance that guests add to the Σ5 (310)[001] symmetric tilt boundary of Mo (bcc)", "The resistance that P adds to conductors' grain boundaries"], "method": "Landauer transmission at zero bias between two semi-infinite perfect crystals, from plane-wave PAW DFT in our DFT code, in r²SCAN, PBEsol and LAK (the meta-GGA of Lebeda, Aschebrock and Kümmel), all on one structure. The junction's potential comes from a slab of 50 atoms, with about 15 Å or more of each crystal, k-points that span 38 Å or more, a Gaussian smearing of 0.1 eV and no search for lower electronic states. Each crystal's potential comes from a bulk run of its own. The plane waves fade out smoothly around 450 eV in r²SCAN, 300 eV in PBEsol and 570 eV in LAK. The conductance per area, G, is averaged over the electrons' energies at 300 K, with the atoms at rest, and is summed over 1,751 inequivalent k-points in r²SCAN, which the program refined. With G₁ and G₂ the perfect crystals' ballistic conductances, the specific resistance is 1/G − (1/G₁ + 1/G₂)/2, a formula that takes the arriving electrons' directions to be randomised. 1 fΩ m² is 10⁻¹⁵ Ω m². Those sizes and methods are of the cell with 6.37 guests per nm². The clean boundary has the same cutoffs, in its own repeat.", "structure_found_by": "The clean boundary is flat, ordered and at 0 K. 1,734 trials on interatomic potentials, ranked by the learned potential PET-MAD, proposed its forms. r²SCAN relaxed the best in a periodic bicrystal, whose boundaries are about 13 Å apart, and this is the lowest that ended soundly, or the simplest that ties with it. It was then set between two perfect crystals at r²SCAN's lattice, which were held at the offset of that bicrystal's grains, and r²SCAN relaxed the 19 Å between them again, in a slab with about 7 Å or more of each. At 1.27 guests per nm², a learned potential proposed the guest's sites, r²SCAN relaxed 7 of them, and the lowest sound one was taken. Each denser cell starts from that site in a smaller repeat, with no new search, so it needn't be the lowest form at its coverage, and whether it would form wasn't calculated. Every cell was relaxed as a bicrystal with guests at one of its two boundaries, whose grains could part and slide, and then between perfect crystals as the clean one was. The guests are an ordered array, and not a random one. The dilute guest had no moment over 0.1 μB, so no cell has spin.", "tests": "On 15 ordered grain boundaries in 11 conductors, 25 Å of each crystal in the slab changed the resistance by at most 0.5%. Relaxing a region about 10 Å thicker around each of those boundaries changed its resistance by at most 2%. As a second code, SIESTA with TBtrans repeated 200 of our smaller ordered boundaries in PBEsol, on the same structures and by the same formula. Of those, 95 had a guest, and 183 were drawn at random. It gave no result on 2 more. Our DFT code's whole resistance differed from SIESTA's by a median 1.3%, and by at most 20%. In seven null tests, in which the guest was the host's own atom in a shaken supercell, the resistance came within 1.5% of the clean boundary's, and our margin for a real change is twice that. Without the refined run, what the guests add in the main method moved by a median 0.2% of the clean boundary's resistance, and by at most 3%, in 51 cells of 19 cases. A null test at copper's coherent twin was then 3.6% off, so without that run the margin is 7% at a boundary that reflects under a tenth.", "lab_check": "We found no usable measurement of what a known amount of an impurity adds to a boundary's resistance. On elemental metals' clean boundaries this method missed its lab check, as in earlier studies, since real polycrystals resisted up to several times as much.", "the_dilute_site": {"about": "In r²SCAN, PBEsol and RPBE, on r²SCAN's structures, scaled to each method's lattice, at a fixed length and at 0 K. A negative energy favours the boundary over the guest's lowest site in the bulk. In 20 tests, twice the area moved such an energy by about 0.04 eV on average (3 to 6% of the mean size), and by 0.2 eV at most. The lab check above isn't of these energies.", "sort": "an added atom", "distance_from_the_boundary's_plane_A": 0.0, "segregation_energy_eV": {"r²SCAN": -1.62, "PBEsol": -1.47, "RPBE": -1.56}}, "by_coverage": [{"guests_per_nm2": 1.27, "guests'_spacing_along_their_rows_and_between_those_A": [9.3, 8.4], "doubts": ["Some of these results are doubtful; see the notes after them."], "results": {"r²SCAN": {"specific_resistance_fOhm_m2": 0.747, "conductance_per_fOhm_m2": 0.6401, "perfect_crystal's_ballistic_conductance_per_fOhm_m2": 1.23, "percent_of_channels_reflected": 47.8, "program's_estimate_of_the_k_sum's_error_in_the_conductance_percent": 0.8}, "PBEsol": {"specific_resistance_fOhm_m2": 0.715, "conductance_per_fOhm_m2": 0.6643, "perfect_crystal's_ballistic_conductance_per_fOhm_m2": 1.27, "percent_of_channels_reflected": 47.5, "program's_estimate_of_the_k_sum's_error_in_the_conductance_percent": 0.9}, "LAK": {"specific_resistance_fOhm_m2": 0.78, "conductance_per_fOhm_m2": 0.615, "perfect_crystal's_ballistic_conductance_per_fOhm_m2": 1.18, "percent_of_channels_reflected": 48.0, "program's_estimate_of_the_k_sum's_error_in_the_conductance_percent": 0.8}}, "clean_boundary's_specific_resistance_fOhm_m2": {"r²SCAN": 0.668, "PBEsol": 0.638, "LAK": 0.703}, "added_resistance_fOhm_m2": {"r²SCAN": 0.079, "PBEsol": 0.078, "LAK": 0.077}, "added_as_percent_of_the_clean": {"r²SCAN": 12, "PBEsol": 12, "LAK": 11}, "agreement": "All 3 methods with a value have it raise the resistance, by 11% to 12%.", "in_r²SCAN": {"guest's_neighbours_within_1.25_times_its_shortest_bonds_A": {"Mo": [2.36, 2.36, 2.44, 2.44, 2.44, 2.44, 2.49, 2.49]}, "widening_over_the_clean_boundary_A": 0.13, "grains'_slide_from_the_start_A": 0.17, "largest_change_in_a_distance_under_3.5_A_from_the_start_A": 0.08, "guest's_Bader_charge_e": -1.28}, "notes_on_the_results": {"doubts": ["In r²SCAN and PBEsol and LAK this cell or the clean one lacks the second, refined self-consistent run, so their difference is less sure."]}}, {"guests_per_nm2": 3.19, "guests'_spacing_along_their_rows_and_between_those_A": [5.2, 6.0], "doubts": ["Some of these results are doubtful; see the notes after them."], "results": {"r²SCAN": {"specific_resistance_fOhm_m2": 0.81, "conductance_per_fOhm_m2": 0.6152, "perfect_crystal's_ballistic_conductance_per_fOhm_m2": 1.23, "percent_of_channels_reflected": 49.9, "program's_estimate_of_the_k_sum's_error_in_the_conductance_percent": 0.6}, "PBEsol": {"specific_resistance_fOhm_m2": 0.774, "conductance_per_fOhm_m2": 0.64, "perfect_crystal's_ballistic_conductance_per_fOhm_m2": 1.27, "percent_of_channels_reflected": 49.5, "program's_estimate_of_the_k_sum's_error_in_the_conductance_percent": 0.7}, "LAK": {"specific_resistance_fOhm_m2": 0.868, "conductance_per_fOhm_m2": 0.5838, "perfect_crystal's_ballistic_conductance_per_fOhm_m2": 1.18, "percent_of_channels_reflected": 50.7, "program's_estimate_of_the_k_sum's_error_in_the_conductance_percent": 0.7}}, "clean_boundary's_specific_resistance_fOhm_m2": {"r²SCAN": 0.668, "PBEsol": 0.638, "LAK": 0.703}, "added_resistance_fOhm_m2": {"r²SCAN": 0.142, "PBEsol": 0.136, "LAK": 0.165}, "added_as_percent_of_the_clean": {"r²SCAN": 21, "PBEsol": 21, "LAK": 23}, "agreement": "All 3 methods with a value have it raise the resistance, by 21% to 23%.", "in_r²SCAN": {"guest's_neighbours_within_1.25_times_its_shortest_bonds_A": {"Mo": [2.42, 2.42, 2.43, 2.43, 2.43, 2.48, 2.48, 2.48]}, "widening_over_the_clean_boundary_A": 0.31, "grains'_slide_from_the_start_A": 0.67, "largest_change_in_a_distance_under_3.5_A_from_the_start_A": 0.5, "guest's_Bader_charge_e": -1.31}, "notes_on_the_results": {"doubts": ["From its start at the searched site the grains slid by 0.7 Å, and neighbours' distances changed by up to 0.5 Å. So the boundary has changed its form, and the added resistance includes that.", "In r²SCAN and PBEsol and LAK this cell or the clean one lacks the second, refined self-consistent run, so their difference is less sure."]}}, {"guests_per_nm2": 6.37, "guests'_spacing_along_their_rows_and_between_those_A": [3.2, 5.0], "doubts": ["Some of these results are doubtful; see the notes after them."], "results": {"r²SCAN": {"specific_resistance_fOhm_m2": 1.22, "conductance_per_fOhm_m2": 0.4909, "perfect_crystal's_ballistic_conductance_per_fOhm_m2": 1.23, "percent_of_channels_reflected": 60.0, "program's_estimate_of_the_k_sum's_error_in_the_conductance_percent": 0.6}, "PBEsol": {"specific_resistance_fOhm_m2": 1.17, "conductance_per_fOhm_m2": 0.5102, "perfect_crystal's_ballistic_conductance_per_fOhm_m2": 1.26, "percent_of_channels_reflected": 59.7, "program's_estimate_of_the_k_sum's_error_in_the_conductance_percent": 0.7}, "LAK": {"specific_resistance_fOhm_m2": 1.28, "conductance_per_fOhm_m2": 0.4713, "perfect_crystal's_ballistic_conductance_per_fOhm_m2": 1.19, "percent_of_channels_reflected": 60.3, "program's_estimate_of_the_k_sum's_error_in_the_conductance_percent": 0.7}}, "clean_boundary's_specific_resistance_fOhm_m2": {"r²SCAN": 0.668, "PBEsol": 0.638, "LAK": 0.703}, "added_resistance_fOhm_m2": {"r²SCAN": 0.555, "PBEsol": 0.531, "LAK": 0.575}, "added_as_percent_of_the_clean": {"r²SCAN": 83, "PBEsol": 83, "LAK": 82}, "agreement": "All 3 methods with a value have it raise the resistance, by 82% to 83%.", "in_r²SCAN": {"guest's_neighbours_within_1.25_times_its_shortest_bonds_A": {"Mo": [2.41, 2.41, 2.41, 2.41, 2.46, 2.46, 2.6, 2.6]}, "widening_over_the_clean_boundary_A": 0.51, "grains'_slide_from_the_start_A": 0.66, "largest_change_in_a_distance_under_3.5_A_from_the_start_A": 0.39, "guest's_Bader_charge_e": -1.16}, "notes_on_the_results": {"doubts": ["From its start at the searched site the grains slid by 0.7 Å, and neighbours' distances changed by up to 0.4 Å. So the boundary has changed its form, and the added resistance includes that.", "In r²SCAN and PBEsol and LAK this cell or the clean one lacks the second, refined self-consistent run, so their difference is less sure."]}}], "the_boundary": {"about": "In r²SCAN, for the clean boundary in the periodic bicrystal. A bond joins atoms within 3.8 Å. An atom is disturbed if its neighbours lie, as a root mean square, over a tenth of the shortest bond from their places in either grain.", "lattice_constants_A": [3.151, 3.151, 3.151], "energy_J_m2": 1.835, "excess_volume_A3_per_A2": 0.24, "repeat's_area_A2": 15.7, "the_boundary's_plane_is": "no mirror or glide plane", "disturbed_atoms_per_nm2": 31.9, "net_bonds_missing_per_nm2": 12.7, "shortest_distances_A": {"bicrystal": {"Mo–Mo": 2.53}, "bulk": {"Mo–Mo": 2.73}}}, "structure_at_6.37_guests_per_nm2": {"guest's_place_among_the_atoms_between_counted_from_0": 10, "repeat_in_the_plane_A": [[3.1508, 0.0, 0.0], [1.5754, 4.9818, 0.0]], "lower_crystal": {"fills_the_heights_below_A": 3.61, "vectors_A": [[3.1508, 0.0, 0.0], [-1.5754, 4.9818, 0.0], [-1.5754, 1.9927, 0.9964]], "atoms_A": [["Mo", 1.235, 3.492, 7.097]]}, "atoms_between_A": [["Mo", 1.235, 2.496, 4.102], ["Mo", 2.81, 4.487, 5.109], ["Mo", 2.811, 1.499, 6.101], ["Mo", 1.235, 3.494, 7.103], ["Mo", 1.235, 0.504, 8.093], ["Mo", 2.809, 2.486, 9.085], ["Mo", 4.384, 4.49, 10.081], ["Mo", 1.232, 1.419, 11.061], ["Mo", 2.806, 3.512, 12.004], ["Mo", 2.805, 0.528, 13.459], ["P", 1.23, 2.413, 13.458], ["Mo", 2.804, 3.512, 14.912], ["Mo", 1.228, 1.419, 15.856], ["Mo", 4.378, 4.49, 16.836], ["Mo", 2.803, 2.486, 17.831], ["Mo", 1.228, 0.504, 18.824], ["Mo", 1.228, 3.493, 19.813], ["Mo", 2.804, 1.498, 20.816], ["Mo", 2.805, 4.486, 21.807], ["Mo", 1.231, 2.494, 22.815]], "upper_crystal": {"fills_the_heights_above_A": 23.307, "vectors_A": [[-3.1508, 0.0, 0.0], [1.5754, -4.9818, 0.0], [1.5754, -1.9927, 0.9964]], "atoms_A": [["Mo", 1.232, 3.489, 19.82]]}}, "run_times": ["r²SCAN relaxation between two leads, in our DFT code, 2 runs (33 to 34 atoms): 31 to 44 s each on 16 vCPUs (AMD EPYC).", "r²SCAN relaxation of a bicrystal and its third vector, in our DFT code (131 atoms): 184 s on 32 vCPUs (AMD EPYC).", "r²SCAN relaxation of a bicrystal and its third vector, in our DFT code (130 atoms): 11 s on one H200.", "r²SCAN relaxation between two leads, in our DFT code, 2 runs (67 to 166 atoms): 90 to 413 s each on 32 vCPUs (AMD EPYC, Intel Xeon).", "r²SCAN transmission in our DFT code, 2 runs (99 to 246 atoms): 2,650 to 5,124 s each on 32 vCPUs (Intel Xeon).", "PBEsol transmission in our DFT code, 2 runs (99 to 246 atoms): 1,788 to 8,124 s each on 32 vCPUs (Intel Xeon).", "LAK transmission in our DFT code, 2 runs (99 to 246 atoms): 2,915 to 28,221 s each on 32 vCPUs (Intel Xeon).", "r²SCAN transmission in our DFT code, 2 runs (49 to 50 atoms): 608 to 673 s each on 16 vCPUs (AMD EPYC).", "PBEsol transmission in our DFT code, 2 runs (49 to 50 atoms): 558 to 574 s each on 16 vCPUs (AMD EPYC).", "LAK transmission in our DFT code, 2 runs (49 to 50 atoms): 961 to 978 s each on 16 vCPUs (AMD EPYC).", "r²SCAN relaxation of a bicrystal and its third vector, in our DFT code, 4 runs (26 to 53 atoms): 18 to 81 s each on 16 vCPUs (AMD EPYC)."]}